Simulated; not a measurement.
{"formula": "Mg5Pd4In4", "space_group": "I4/m", "property": "optical response and colour of a metal", "method": {"name": "r²SCAN", "program": "dft", "known_error": "In our tests on 21 metals, its reflectance near 633 nm missed the measured one by 4 percentage points in the median, but by 19 to 28 in copper, TiN and AuAl₂, and in an earlier test by 38 in VN."}, "notes": ["The spectrum is that of independent particles, without local fields or spin–orbit coupling. The free electrons' damping isn't calculated, but taken as 0.1 eV. The transitions between bands are smeared by 0.1 eV, and their lifetimes, which would smooth peaks and dips, are left out.", "A reflectance is a flat surface's at normal incidence, and the colour is that of its mirror reflection in daylight. They and ε are means over polarisations. The film is free-standing and has that mean ε, and the sunlight is AM1.5G. The sphere is far smaller than the wavelength, and a value for a range is a mean over photon energy. The dip is the lowest clear local minimum from 390 to 750 nm, and its place is only rough.", "The lowest plasmon is taken as the first energy at which ε₁ rises through zero with an ε₂ under 2, or under 5 if that zero is sharp. The strongest peak of energy loss can lie far higher. Over 8 eV ε₁ often grazes zero, so the plasmon can be many eV wide, and another zero could have counted. Its energy hasn't been tested against measurement."], "caution": "The crystal's structure or ground state is in some doubt; see the notes after the results.", "values": {"unscreened_plasma_energy_of_free_electrons_eV": 5.38, "least_unscreened_plasma_energy_over_polarisations_eV": 4.75, "polarisation_of_plasmon_and_onset": "along c", "lowest_plasmon_eV": 11.69, "interband_onset_eV": null, "reflectance_percent": {"450 nm": 68, "550 nm": 62, "633 nm": 71, "650 nm": 72}, "permittivity_at_633_nm": {"ε1": -13, "ε2": 14}, "dip_in_reflectance": {"wavelength_nm": 560, "reflectance_percent": 62}, "interband_ε2": {"0.5 eV": 88, "0.75 eV": 57, "1 eV": 42, "1.25 eV": 33, "1.5 eV": 25, "2 eV": 14, "3 eV": 7.9, "5 eV": 3.9}, "plasmonic_quality_−ε1/ε2_at_633_nm": 0.91, "colour_CIELAB": {"L*": 84, "a*": 4, "b*": -3, "C*": 5}, "sunlight_absorbed_by_an_opaque_piece_percent": 27, "daylight_through_a_10_nm_film_percent": 25, "width_of_hyperbolic_range_eV": 0.0, "absorption_of_a_small_sphere_in_water_um2_per_um3": {"400 to 700 nm": 17, "700 to 1350 nm": 3.3}, "mean_interband_ε2_from_800_to_2500_nm": 45}, "structure": {"cell": {"a": 10.586, "c": 4.482}, "sites": [["Mg", "2a", 0, 0, 0], ["Mg", "8h", 0.3123, 0.4101, 0], ["Pd", "8h", 0.0903, 0.231, 0], ["In", "8h", 0.1266, 0.6351, 0]], "relaxed_in": "r²SCAN", "starting_structure": "a calculated one from the Alexandria database"}, "ground_state": {"method": "r²SCAN", "program": "dft", "energy_above_hull_meV_per_atom": 56, "magnetic_order": "none"}, "notes_on_the_results": {"notes": ["The free electrons' plasma energy is 5.38 eV (4.8 across c and 6.4 along c). The plasmon is given for light polarised along c, where the crystal conducts best. With the transitions between bands, the lowest plasmon lies at 11.69 eV, where that polarisation's ε₁ rises through zero and ε₂, with the free electrons' part, is 0.99.", "For light polarised along c, the ε₂ of the transitions between bands is already over 1 at 0.3 eV, the lowest energy that is looked at, so no onset is given. A clear window, in which it stays under 1 just above the plasmon, is looked for only where the plasmon lies under 5 eV.", "At 633 nm, depending on the polarisation, it reflects 70% across c and 73% along c, a contrast of 4 points by the unrounded values.", "The absorption of a small sphere of it in water has no strong, clear peak between 0.5 and 5 eV, but rises to 137 μm² per μm³ by 5 eV. The sphere's plasmon needs ε₁ near −3.5 and a small ε₂.", "The remaining notes are on the crystal's structure and ground state.", "The crystal's relaxation moved far from the starting structure."]}, "run_times": {"this_property": ["r²SCAN single point with independent-particle optics (13 atoms, 320 k-points, 80-point k-mesh for the optics, 182 bands, k·p interpolation between the k-points): 3.1 min on 4 vCPUs (Intel Xeon)."]}}